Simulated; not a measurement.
{"formula": "C14H18CuIN4S2", "space_group": "C2/c", "property": "electric field gradients and quadrupole couplings", "method": {"name": "r²SCAN+rVV10", "program": "dft", "known_error": "In our tests on 74 crystals, 83 quadrupole couplings of various elements lay typically 10% from the measured ones, and within 25% four times in five, though small ones can be far off."}, "notes": ["The gradients are for atoms at rest. Vzz is the tensor's principal value of largest size. A coupling is the size of eQVzz/h, for the isotope's tabulated quadrupole moment Q (Stone, IAEA, INDC(NDS)-0833, 2021). A site's number counts its element's sites in the structure's order.", "Spin–orbit coupling is left out, which can move the gradients at and beside I. In our tests it moved some heavy elements' by next to nothing, and Bi's in Bi₂Se₃ by over half.", "Our tests had no ²H, and no ¹⁴N in a molecule. Where water or a CH₃, NH₃ or NH₄ group turns, a measured coupling is an average, and can be far smaller.", "The remaining notes are on the crystal's structure and ground state.", "r²SCAN binds monovalent Cu in halides too weakly against divalent Cu and the metal, by 0.3 to 0.5 eV for each Cu atom in our tests against measurement. So it makes the real CuCl, CuBr and CuI unstable, and halides with less Cu too stable.", "r²SCAN+rVV10 puts Cu's and Ag's filled d levels too high, so such a compound's gap is typically 0.6 to 1.1 eV too narrow, and can close."], "caution": "Some of these results are doubtful; see the notes after them.", "structure": {"cell": {"a": 14.156, "b": 7.535, "c": 17.04, "beta": 113.64}, "sites": [["N", "8f", 0.1199, 0.2639, 0.3346], ["N", "8f", 0.173, 0.0471, 0.4462], ["H", "8f", 0.0051, 0.1284, 0.9309], ["H", "8f", 0.0792, 0.444, 0.9907], ["H", "8f", 0.1089, 0.035, 0.5659], ["H", "8f", 0.1338, 0.3525, 0.6127], ["H", "8f", 0.159, 0.4157, 0.9336], ["H", "8f", 0.1759, 0.278, 0.021], ["H", "8f", 0.1828, 0.3685, 0.2108], ["H", "8f", 0.1851, 0.121, 0.7187], ["H", "8f", 0.2217, 0.5268, 0.2924], ["Cu", "4e", 0, 0.3883, 0.25], ["C", "8f", 0.0266, 0.0153, 0.5478], ["C", "8f", 0.1048, 0.1556, 0.3917], ["C", "8f", 0.1572, 0.414, -0.003], ["C", "8f", 0.2095, 0.3499, 0.6112], ["C", "8f", 0.2155, 0.2642, 0.335], ["C", "8f", 0.2362, 0.391, 0.2771], ["C", "8f", 0.2334, 0.4593, 0.556], ["S", "8f", 0.0194, 0.1746, 0.1105], ["I", "4e", 0, 0.7246, 0.25]], "relaxed_in": "r²SCAN+rVV10", "starting_structure": "a measured one from the Crystallography Open Database"}, "values": {"sites": {"N1": {"Vzz_1e21_V_per_m2": -5.11, "asymmetry": 0.41, "isotope": "14N", "quadrupole_coupling_size_MHz": 2.53, "highest_NQR_line_MHz": 2.15}, "N2": {"Vzz_1e21_V_per_m2": -8.66, "asymmetry": 0.03, "isotope": "14N", "quadrupole_coupling_size_MHz": 4.28, "highest_NQR_line_MHz": 3.24}, "H1": {"Vzz_1e21_V_per_m2": 2.69, "asymmetry": 0.04, "isotope": "2H", "quadrupole_coupling_size_MHz": 0.186, "highest_NQR_line_MHz": 0.141}, "H2": {"Vzz_1e21_V_per_m2": 2.83, "asymmetry": 0.05, "isotope": "2H", "quadrupole_coupling_size_MHz": 0.196, "highest_NQR_line_MHz": 0.149}, "H3": {"Vzz_1e21_V_per_m2": 2.74, "asymmetry": 0.04, "isotope": "2H", "quadrupole_coupling_size_MHz": 0.189, "highest_NQR_line_MHz": 0.144}, "H4": {"Vzz_1e21_V_per_m2": 2.85, "asymmetry": 0.08, "isotope": "2H", "quadrupole_coupling_size_MHz": 0.197, "highest_NQR_line_MHz": 0.152}, "H5": {"Vzz_1e21_V_per_m2": 2.76, "asymmetry": 0.02, "isotope": "2H", "quadrupole_coupling_size_MHz": 0.191, "highest_NQR_line_MHz": 0.144}, "H6": {"Vzz_1e21_V_per_m2": 2.74, "asymmetry": 0.03, "isotope": "2H", "quadrupole_coupling_size_MHz": 0.19, "highest_NQR_line_MHz": 0.144}, "H7": {"Vzz_1e21_V_per_m2": 2.8, "asymmetry": 0.03, "isotope": "2H", "quadrupole_coupling_size_MHz": 0.193, "highest_NQR_line_MHz": 0.146}, "H8": {"Vzz_1e21_V_per_m2": 2.71, "asymmetry": 0.04, "isotope": "2H", "quadrupole_coupling_size_MHz": 0.187, "highest_NQR_line_MHz": 0.143}, "H9": {"Vzz_1e21_V_per_m2": 2.72, "asymmetry": 0.04, "isotope": "2H", "quadrupole_coupling_size_MHz": 0.188, "highest_NQR_line_MHz": 0.143}, "Cu": {"Vzz_1e21_V_per_m2": 13.1, "asymmetry": 0.2, "Vzz_axis": "at 88° to its shortest bond (to N)", "isotope": "63Cu", "quadrupole_coupling_size_MHz": 69.7, "highest_NQR_line_MHz": 35.1}, "C1": {"Vzz_1e21_V_per_m2": 2.91, "asymmetry": 0.38}, "C2": {"Vzz_1e21_V_per_m2": 1.82, "asymmetry": 0.53}, "C3": {"Vzz_1e21_V_per_m2": 0.79, "asymmetry": 0.49}, "C4": {"Vzz_1e21_V_per_m2": 1.99, "asymmetry": 0.16}, "C5": {"Vzz_1e21_V_per_m2": 3.56, "asymmetry": 0.75}, "C6": {"Vzz_1e21_V_per_m2": 0.93, "asymmetry": 0.72}, "C7": {"Vzz_1e21_V_per_m2": 3.78, "asymmetry": 0.53}, "S": {"Vzz_1e21_V_per_m2": -21.4, "asymmetry": 0.82, "isotope": "33S", "quadrupole_coupling_size_MHz": 36.0, "highest_NQR_line_MHz": 19.9}, "I": {"Vzz_1e21_V_per_m2": 24.6, "asymmetry": 0.4, "isotope": "127I", "quadrupole_coupling_size_MHz": 409, "highest_NQR_line_MHz": 119}}}, "ground_state": {"method": "r²SCAN+rVV10", "program": "dft", "energy_above_hull_meV_per_atom": 175, "magnetic_order": "none"}, "notes_on_the_results": {"notes": ["By Löwdin's projections, Cu's d orbitals hold 9.75 electrons, and dxy + dx²−y² − (dxz + dyz)/2 − dz² is −0.06, with z along the axis of Vzz. These counts move charge from anions to cations, so they compare only between sites with like neighbours, and to about 0.03 electron. A positive imbalance makes Vzz more positive, but uneven p orbitals, which aren't counted, often outweigh it.", "Where the asymmetry is near 1, Vzz's sign and axis say little.", "The remaining notes are on the crystal's structure and ground state.", "Its volume ends 8% smaller and its cell's b ends 7% shorter than in the measured structure from which it began. The calculation leaves out thermal and zero-point expansion."]}, "run_times": {"this_property": ["r²SCAN+rVV10 single point with electric field gradients (80 atoms, 50 k-points): 38 s on 16 vCPUs (AMD EPYC).", "r²SCAN+rVV10 single point (80 atoms, 50 k-points): 51 s on 16 vCPUs (AMD EPYC).", "Together these used 24 vCPU-minutes."]}}